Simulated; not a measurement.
{"material": "amorphous Hf₄₉La₂₁Zr₁₇Al₁₃ oxynitride with 6% N", "nominal_atomic_percent": {"Al": 4.68, "Hf": 17.65, "La": 7.56, "N": 3.84, "O": 60.15, "Zr": 6.12}, "how_its_cells_were_made": "The learned potential PET-MAD-S 1.6 cooled 6 melts of about 99 atoms (starting temperature 4100 to 4500 K) at 89 to 99 K/ps, with its pressure corrected to DFT's, to 45% of their starting temperature, and then to 300 K in a few ps. VASP, in r²SCAN+rVV10 without spin, then relaxed each glass's atoms and volume at 0 K. Springs kept the hot anions from pairing. So fast a quench leaves more disorder than a real glass has, and the composition may really crystallise or unmix.", "cell": "Number 6 of 6. One cell's values scatter about the glass's.", "atoms_in_the_cell": {"Al": 5, "Hf": 17, "La": 7, "N": 4, "O": 58, "Zr": 6}, "structure": {"method": "A learned potential's quench, last relaxed in r²SCAN+rVV10 by our DFT code.", "cubic_cell_side_angstrom": 10.904, "positions_angstrom": {"Al": [[2.43, 2.45, 4.21], [8.15, 10.64, 2.33], [7.64, 10.38, 10.4], [9.41, 10.12, 5.76], [4.05, 3.92, 1.56]], "Hf": [[10.33, 7.8, 10.54], [2.43, 1.14, 9.66], [6.3, 10.1, 5.48], [4.84, 4.05, 9.67], [8.8, 2.0, 5.97], [4.82, 9.62, 2.85], [9.43, 5.14, 7.5], [9.4, 5.17, 1.9], [5.01, 0.98, 0.58], [3.77, 5.19, 4.21], [10.2, 2.23, 3.24], [10.39, 10.88, 8.84], [6.31, 4.19, 6.89], [4.77, 9.11, 9.83], [6.64, 1.05, 7.98], [2.35, 8.17, 4.63], [1.03, 2.45, 6.88]], "La": [[1.27, 10.69, 1.77], [2.51, 6.84, 1.2], [7.66, 8.1, 8.07], [8.28, 3.14, 10.25], [6.21, 2.52, 3.52], [7.49, 6.67, 4.58], [6.49, 6.87, 0.97]], "N": [[3.42, 10.38, 9.0], [7.91, 10.89, 6.66], [4.6, 4.92, 7.83], [2.52, 8.71, 6.69]], "O": [[3.67, 3.23, 3.18], [1.28, 1.7, 3.15], [7.43, 5.88, 7.17], [2.05, 6.48, 8.36], [10.09, 4.32, 9.38], [6.84, 8.68, 10.22], [7.27, 0.44, 0.97], [5.45, 2.95, 1.13], [0.53, 0.67, 10.38], [8.52, 8.96, 1.98], [0.83, 9.35, 3.95], [2.56, 1.52, 5.71], [6.45, 4.93, 10.41], [0.78, 7.08, 5.62], [4.24, 7.4, 10.77], [9.17, 9.49, 9.92], [10.2, 1.65, 7.54], [7.6, 5.35, 2.59], [5.22, 0.08, 6.99], [3.03, 8.77, 2.67], [2.97, 0.88, 0.71], [8.39, 0.87, 9.34], [10.04, 6.54, 3.29], [2.25, 4.06, 5.07], [2.11, 6.3, 3.58], [6.62, 8.29, 6.02], [1.45, 0.58, 7.8], [8.4, 2.68, 4.09], [6.02, 0.06, 9.66], [9.8, 0.43, 2.3], [6.0, 8.04, 3.07], [10.72, 3.0, 5.27], [7.02, 10.79, 3.72], [0.71, 6.14, 10.76], [9.87, 6.95, 8.42], [3.2, 4.46, 0.09], [4.26, 9.82, 4.86], [9.91, 0.64, 4.91], [0.67, 8.91, 9.35], [0.5, 4.6, 7.17], [9.42, 5.43, 5.52], [0.36, 8.44, 1.29], [5.2, 7.99, 8.19], [1.88, 2.99, 8.73], [0.05, 4.22, 2.98], [4.89, 9.82, 0.85], [3.93, 6.8, 5.4], [9.22, 3.18, 1.45], [4.85, 0.78, 2.64], [4.24, 2.1, 9.83], [5.68, 4.63, 4.96], [8.98, 8.73, 4.8], [8.34, 3.47, 7.38], [6.58, 2.25, 6.06], [8.94, 6.45, 0.41], [10.31, 9.56, 7.16], [6.3, 2.93, 8.66], [4.42, 5.5, 2.3]], "Zr": [[3.85, 6.81, 7.42], [3.17, 10.61, 6.93], [1.15, 4.83, 9.23], [0.39, 5.2, 4.76], [10.1, 8.48, 3.12], [0.77, 8.02, 7.51]]}}, "density": {"method": "The volume that VASP's r²SCAN+rVV10 gave after the learned potential's quench.", "known_error": "It was 4% from the measured density (root mean square) in 45 oxide glasses and dense films.", "g_per_cm3": 7.27}, "thermal_conductivity": {"method": "Calculated by the harmonic theory of Allen and Feldman, in r²SCAN+rVV10 without spin, by our plane-wave PAW DFT code. That relaxed the cell's atoms again at its volume, to 0.003 eV/Å, and found its force constants by perturbation theory, at 500 eV and Γ. They were interpolated to 4×4×4 wavevectors, with the long-ranged forces of the Born charges. A mode's diffusivity sums its couplings to the others by the heat flux, and we gave that sum's delta function a Gaussian's standard deviation of 1.1 meV, which is four spacings of the lower half of the modes. The modes have Bose–Einstein statistics, and the structure is frozen at every temperature. Anharmonicity, the long free paths of sound waves, any electrons' heat and a film's interfaces are left out.", "known_error": "It usually reads low, and it failed its check on films. For about 55 bulk oxide glasses at room temperature, it gave a median 0.8 of the measured value, and 0.65 to 1.1 for eight in ten. About a quarter of those were measured as diffusivities, which we multiplied by our own heat capacities. For 19 oxide and nitride films the median was 0.8 too, but that range was 0.5 to 1.6, and it predicted the changes between one laboratory's films no better than assuming none. In–Zn and In–Ga–Zn oxides read 0.45 to 0.75, and no oxide of Hf or Zr could be checked. Other temperatures are nearly unchecked, and the cold values can be much lower still, as Si₃N₄'s was at 100 K.", "at_300_k_w_per_m_k": 0.758, "along_x_y_and_z_at_300_k_w_per_m_k": [0.744, 0.734, 0.796], "by_temperature_w_per_m_k": {"100 K": 0.372, "150 K": 0.513, "200 K": 0.621, "250 K": 0.701, "300 K": 0.758, "400 K": 0.83, "500 K": 0.87, "600 K": 0.894}}, "dielectric_response": {"method": "Perturbation theory in r²SCAN+rVV10 by our DFT code, on a shifted 2×2×2 mesh, with the ions' part from the harmonic modes at Γ. One soft mode can dominate that part in a cell.", "known_error": "These weren't themselves checked against measurements. In 356 oxide cells both constants were a median 2% above those of a method in VASP, whose static constant erred by about 25% against measured oxides. That one was 1.6 to 1.8 times too high for five of nine films with much La or Zr, and only 0.4 to 0.6 of the four highest measured constants, those of Nb₂O₅, SrTa₂O₆, LaLuO₃ and a bismuth borate.", "electronic_dielectric_constant": 4.29, "static_dielectric_constant": 18.4, "mean_born_charges_e": {"Al": 2.88, "Hf": 4.72, "La": 4.31, "N": -3.04, "O": -2.45, "Zr": 4.9}}, "run_times": ["r²SCAN+rVV10 relaxation, perturbation theory with a field and Allen–Feldman sums in our DFT code (97 atoms): 687 s on 16 vCPUs (AMD EPYC)."]}